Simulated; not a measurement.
{"formula": "ScZn2Sn", "space_group": "P4/mmm", "property": "pair of antisites", "of": {"defect": "Sn and Zn on each other's sites", "charge": 0}, "method": {"name": "r²SCAN supercell, relaxed in a fixed cell", "program": "dft", "known_error": "It wasn't checked against measurement; in our tests larger cells changed it by up to 0.52 eV, and may change it by more where the two atoms aren't neighbours or leave their sites."}, "notes": ["Two nearby atoms of unlike elements, from among Sc, Sn and Zn, were exchanged in a supercell of 48 atoms that repeats every 10.2 Å, and all atoms were relaxed in the fixed cell.", "The values leave out spin–orbit coupling.", "The remaining notes are on the crystal's structure and ground state.", "r²SCAN puts grey tin, the reference for Sn, about 0.1 eV per atom too far below white tin, the metal (against the real difference in Mehl et al., arXiv:2010.07168). So a metal's formation energy can be about 0.1 eV too high for each Sn atom, as our fit to measured intermetallics also finds, with a wide scatter. That changes its energy above the hull only where elemental Sn is a competing phase."], "values": {"energy_to_exchange_two_nearby_atoms_eV": 0.37}, "structure": {"cell": {"a": 4.158, "c": 4.221}, "sites": [["Sc", "1a", 0, 0, 0], ["Zn", "2e", 0, 0.5, 0.5], ["Sn", "1c", 0.5, 0.5, 0]], "relaxed_in": "r²SCAN", "starting_structure": "a calculated one, made by putting other elements into a structure from the Materials Project or the Crystallography Open Database and relaxing it with the learned potential PET-OMat"}, "ground_state": {"method": "r²SCAN", "program": "dft", "energy_above_hull_meV_per_atom": 13, "magnetic_order": "none"}, "notes_on_the_results": {"notes": ["The cheapest pair is Sn–Zn (2.96 Å), whose exchange takes 0.37 eV.", "The mean distance to the atoms that were nearest to each site goes from 2.96 to 2.88 Å with Zn on Sn's site (4 Sc, 7 Zn and 1 Sn, which end at 2.73 to 3.00 Å) and from 2.96 to 3.02 Å with Sn on Zn's site (4 Sc, 5 Zn and 3 Sn, which end at 2.91 to 3.21 Å).", "A learned potential (PET-OMat) gave DFT its first guess, and found no other low minimum by pushing the atoms around this pair, leaving aside any in which it goes back. Further pairs were relaxed only with that potential, which puts Sc–Zn (2.96 Å) and Sc–Sn (2.94 Å) higher, though it can misrank them."]}, "run_times": {"this_property": ["The learned potential PET-OMat, relaxations of a supercell with an antisite pair (48 atoms, 3 defect positions): 20 s on 16 vCPUs (AMD EPYC).", "r²SCAN relaxation in a fixed cell, 2 runs (48 atoms, 3×3×3 k-mesh, 4 steps): 51 to 54 s each on 16 vCPUs (AMD EPYC).", "r²SCAN single point, 3 runs (48 atoms): from 86 s (3×3×3 k-mesh, spin-polarised) to 2.9 min (180 k-points) on 16 vCPUs, summing to 6.4 min.", "r²SCAN single point, 2 runs (4 atoms): 8 s (324 k-points) and 34 s (2,160 k-points) on 4 vCPUs (AMD EPYC).", "Together these used 2.3 vCPU-hours.", "Its runs, timed or not, include those on the perfect crystal."]}}